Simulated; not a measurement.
{"formula": "HfZrO4", "space_group": "P2_1", "property": "band gap's change with temperature", "method": {"name": "the non-adiabatic theory of Allen, Heine and Cardona, with r²SCAN's electrons and harmonic phonons from displaced atoms in a supercell, and a learned potential's thermal expansion", "program": "VASP 6.6.1, with our DFT code for the Born charges, the electronic permittivity and the expansion's effect on the gap; UPET 0.3.1 for the learned potentials; phonopy 4.13.0 to test the phonons; and our own scripts for the force constants, the longest polar waves, Fröhlich's estimate and the expansion", "known_error": "In our tests on tetrahedral group IV, III–V and II–VI semiconductors, 12 slopes near 300 K were typically 12% off measurement, mostly too gentle, and 15 zero-point shifts 40% off (most against the values in Miglio et al., arXiv:2011.12765), mostly too large in size, but other crystals may err far more: in LiH the method missed nearly all of the gap's measured fall from 0 to 300 K."}, "notes": ["Each shift, and each change of the cell, is from the static crystal, whose atoms are at rest. A band edge's shift is positive upward in energy. The edges' wave vectors are the ground state's, and a real or warm crystal may order its valleys otherwise. Excitons, spin–orbit coupling and the phonons' anharmonicity are left out.", "The thermal expansion is by the quasi-harmonic approximation to first order, in the learned potential PET-OMAD, on a structure that the potential relaxed and DFT didn't. Its strains are put on the cell that is given, and DFT gives their effect on the gap.", "Such potentials' expansions are typically 10 to 20% off measurement, and sometimes far more, and they often err on which axis expands more.", "The phonons were calculated in one supercell, of 48 atoms and with one wave vector for its electrons, and interpolated to a mesh of 14×18×14, with a correction for longer polar waves.", "A broadening of the levels by 20 meV leaves the polar phonons' part of the slope unsure by about 20%, and usually too steep.", "The interpolation has the atoms' dipoles but not their quadrupoles, which overstates the piezoelectric coupling to sound, and can steepen the gap's fall by a few hundredths of a meV/K.", "With Hf, spin–orbit coupling can change an edge and its shift.", "Fröhlich's binding, αħω, is what the field of the polar phonons alone would give a carrier at its band edge, and is only for comparison. Its mass is the square of the mean of √m over directions and over the edge's bands, a polar phonon's energy from the edge.", "A band edge's k is in the reciprocal vectors of the cell that is given.", "The gap at 300 K is the ground state's gap without spin–orbit coupling plus the shift, so it has that gap's error.", "The remaining notes are on the crystal's structure and ground state.", "The gap in r²SCAN is typically 20 to 30% too narrow, by our tests."], "caution": "Some of these results are doubtful; see the notes after them.", "structure": {"cell": {"a": 5.051, "b": 5.078, "c": 5.267, "beta": 90.03}, "sites": [["Hf", "2a", 0.2324, 0, 0.032], ["Zr", "2a", 0.2341, 0.5011, 0.4687], ["O", "2a", 0.0367, 0.2498, 0.7327], ["O", "2a", 0.0386, 0.7501, 0.7709], ["O", "2a", 0.428, 0.1387, 0.3662], ["O", "2a", 0.4338, 0.6433, 0.133]], "relaxed_in": "r²SCAN", "starting_structure": "an ordered model of a disordered alloy, made by putting other elements into a structure from the Materials Project or the Crystallography Open Database and relaxing it with the learned potential PET-OMat"}, "values": {"slope_at_300_K_meV_per_K": -0.73, "zero_point_shift_meV": -546, "shift_at_300_K_meV": -658, "change_from_0_to_300_K_meV": -112, "band_gap_at_300_K_in_r²SCAN_eV": 3.93, "by_vibrations_at_a_fixed_lattice": {"slope_at_300_K_meV_per_K": -0.7, "zero_point_shift_meV": -528, "shift_at_300_K_meV": -635}, "by_thermal_expansion": {"slope_at_300_K_meV_per_K": -0.04, "zero_point_shift_meV": -17, "shift_at_300_K_meV": -23}, "valence_edge_at_a_fixed_lattice": {"at": "Γ", "slope_at_300_K_meV_per_K": 0.37, "zero_point_shift_meV": 259, "shift_at_300_K_meV": 316}, "conduction_edge_at_a_fixed_lattice": {"at": "a point near k = (0.44, 0.35, 0.28)", "slope_at_300_K_meV_per_K": -0.33, "zero_point_shift_meV": -269, "shift_at_300_K_meV": -319}, "frohlich_coupling": {"hole": 3.3, "electron": 3.5}, "frohlich_binding_meV": {"hole": 257, "electron": 272}, "frohlich_mass_m_e": {"hole": 2.3, "electron": 2.6}, "mean_electronic_permittivity": 4.9, "mean_static_permittivity": 23.0, "mean_polar_phonon_meV": 77, "mean_phonon_meV": 46, "rms_displacement_along_one_axis_pm": {"O": {"0 K": 5.2, "300 K": 7.0}, "Zr": {"0 K": 3.2, "300 K": 5.6}, "Hf": {"0 K": 2.7, "300 K": 5.5}}, "volume_change_in_a_learned_potential_percent": {"0 K": 0.61, "300 K": 0.89}, "axes_change_at_300_K_in_a_learned_potential_percent": {"a": 0.23, "b": 0.28, "c": 0.37}}, "measured": ["Measured on Hf0.5Zr0.5O2 (orthorhombic Pca2_1 (ferroelectric), Pca21): static permittivity 32 (film, 10 nm, 300 K, capacitance-electric field measurement).", "Measured on Hf0.5Zr0.5O2 (ferroelectric orthorhombic, Pca21): static permittivity 40 (film, 10 nm, C-V measurement)."], "ground_state": {"method": "r²SCAN", "program": "our DFT code", "energy_above_hull_meV_per_atom": 19, "band_gap_eV": 4.59, "band_gap_with_spin_orbit_eV": 4.56, "magnetic_order": "none"}, "notes_on_the_results": {"notes": ["A second learned potential, PET-MAD, gives its own expansion, likewise of a structure that it relaxed, which moves the gap by −16 meV at 0 K and −24 meV at 300 K, with a slope of −0.043 meV/K.", "Halving that mesh moves the shifts at 0 and 300 K by 4 and 7 meV, and the slope by 0.04 meV/K.", "Another valley lies close to the conduction edge, and may shift differently.", "In VASP's runs for the vibrations, the gap between the wave vectors of the ground state's edges is 4.56 eV before any shift."]}, "run_times": {"this_property": ["Our DFT code, r²SCAN single point, 8 runs (12 atoms): from 17 s (90 k-points) to 29 s (280 k-points) on 4 vCPUs, summing to 3.0 min.", "Our DFT code, r²SCAN DFPT permittivity and Born charges with their ground state (12 atoms, 90 k-points, 90-point k-mesh for the density and further k-points of its own for the field's response): 8 s on 16 vCPUs (AMD EPYC).", "The learned potential PET-OMAD, relaxation, and quasi-harmonic phonons in supercells (12-atom unit cell): 1.9 min on 4 vCPUs (Intel Xeon).", "Our DFT code, r²SCAN single point with band energies, 13 runs (12 atoms): from 7 s (90 k-points, bands at 5 k-points) to 17 s (72 k-points, bands at 49 k-points) on 4 vCPUs, summing to 2.7 min.", "The learned potential PET-MAD, relaxation, and quasi-harmonic phonons in supercells (12-atom unit cell): 2.7 min on 4 vCPUs (Intel Xeon)."]}}